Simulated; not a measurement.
{"formula": "Ag2HgGeSeS3", "space_group": "Cm", "property": "lattice thermal conductivity", "of": {"temperature_K": 600}, "method": {"name": "the phonons' Boltzmann equation with three-phonon, four-phonon and isotope scattering, and wave-like tunnelling between branches, on forces from r²SCAN", "program": "The DFT code, phono3py 4.13 and FourPhonon 1.3, with our own scripts for the force constants", "known_error": "In our tests near 300 K, some in PBEsol, crystals that were too anharmonic for this method or had imaginary modes came out at 0.3 to 4 times the measured value."}, "notes": ["Se and S are ordered here on sites with like surroundings, over which a real sample may mix them at random. The conductivity is the ordered model's. Scattering by disorder is left out, so the disordered alloy's may be several times lower, above all where it mixes unlike masses.", "Wavevectors q are in the reciprocal axes of the conventional cell.", "The values leave out spin–orbit coupling.", "The remaining notes are on the crystal's structure and ground state.", "r²SCAN puts Cu's and Ag's filled d levels too high, so such a compound's gap is typically 0.6 to 1.1 eV too narrow, and can close."], "caution": "Some of these results are doubtful; see the notes after them.", "structure": {"cell": {"a": 8.126, "b": 7.978, "c": 7.123, "beta": 124.17}, "sites": [["Ag", "4b", 0, 0.2253, 0], ["Hg", "2a", 0.4688, 0, 0.4895], ["Ge", "2a", 0.9711, 0, 0.4808], ["Se", "2a", 0.3238, 0, 0.7404], ["S", "2a", 0.8569, 0, 0.7018], ["S", "4b", 0.369, 0.2762, 0.2513]], "relaxed_in": "r²SCAN", "starting_structure": "a calculated one from the Open Quantum Materials Database"}, "values": {"conductivity_W_per_m_K": null}, "ground_state": {"method": "r²SCAN", "program": "dft", "energy_above_hull_meV_per_atom": 14, "magnetic_order": "none"}, "notes_on_the_results": {"notes": ["The conductivity isn't settled, since in displacements as large as thermal motion's at 600 K the cubic forces are 33.8% of the harmonic ones, and we trust force constants of the lattice at rest only up to 30%. The fitted force constants give no imaginary phonon.", "Its phonons' widths are on average 32.9% of their frequencies, counting none as over 100%, where we trust this perturbation theory only up to 8%. Without four-phonon scattering, whose calculated rates are unsure once they are so high, the mean width would be 14.0%. The solution itself came to 0.30 W/(m K), as a mean over directions. That and the figures below may be far off, and count as no values. In our tests, crystals that were too anharmonic mostly came out at 0.4 to 0.9 times their measured conductivities, but CuI at 4 times. The force constants were fitted to the forces in 178 randomly displaced supercells, with Born charges found by perturbation theory with r²SCAN.", "By direction, the solution came to 0.30 W/(m K) along a, 0.30 along b and 0.29 along c.", "The heat capacity is 1.70 MJ/(m³ K). In displacements as large as classical thermal motion's, the cubic forces are 34% of the harmonic ones. The strongest bonds set that figure, which says little of a loosely held atom. Over all the modes, most of which carry little heat, the phonons' widths are on average 32.9% of their frequencies, and would be 14.0% without four-phonon scattering. Four-phonon collisions make 56% of the scattering of those that carry the heat.", "Half of the heat is carried by phonons below 35 cm⁻¹, and nine tenths below 258, in a spectrum that reaches 383 and whose widest gap runs from 272 to 340. Half is carried by free paths of over 0.43 nm, in modes that hold 2.1% of the heat capacity. Half is carried by phonons that are faster than 1.1 km/s, and half by those that live longer than 0.45 ps. These medians follow whichever modes still carry the heat, so more scattering can raise them.", "By frequency, in steps of 50 cm⁻¹ from zero, the shares of the heat are 62, 18, 4, 1, 5, 2, 1 and 7%. By branch, counted from the lowest at each wavevector, the first 6 carry 27, 10, 6, 6, 7 and 5%, and the other 18 together 39%.", "These are the 8 modes with the largest shares of the heat on this mesh of 1,458 wavevectors, each with its number of equivalent wavevectors, its frequency, speed and lifetime, and their joint share: branch 1 at q = (0, 1/9, 0), ×2, 5 cm⁻¹, 1.2 km/s, 27 ps, 3.7%; branch 1 at q = (1/9, 0, 0), ×2, 8 cm⁻¹, 1.6 km/s, 10 ps, 3.1%; branch 1 at q = (1/9, 1/9, −1/9), ×4, 9 cm⁻¹, 1.6 km/s, 6.6 ps, 3.0%; branch 1 at q = (1/9, 0, −1/9), ×2, 7 cm⁻¹, 1.4 km/s, 13 ps, 2.9%; branch 1 at q = (1/9, 1/9, 0), ×4, 10 cm⁻¹, 1.4 km/s, 6.0 ps, 2.3%; branch 1 at q = (0, 1/9, 1/9), ×4, 10 cm⁻¹, 1.4 km/s, 5.0 ps, 1.9%; branch 1 at q = (0, 0, 1/9), ×2, 10 cm⁻¹, 1.5 km/s, 6.5 ps, 1.6%; branch 4 at q = (1/9, 0, −1/9), ×2, 20 cm⁻¹, 2.8 km/s, 1.2 ps, 1.1%. The modes nearest Γ also stand for the longer waves that the mesh misses, so their shares, and those of the lowest frequencies, depend on the mesh. The four-phonon rates are sampled at random, so the lifetime and share of a mode that is scattered mostly that way can be far off.", "It would be 39% higher without four-phonon scattering, the same with one isotope of each element, and the same by relaxation times, which treat every collision as resisting the flow. Tunnelling between modes gives 83% of it, or 0.25 W/(m K), which is left out of the shares of the heat above. In grains of 100 nm, whose walls scatter every phonon, it is 0.30 W/(m K), or 100% as much. Of the heat in those grains, tunnelling aside, half is carried below 36 cm⁻¹ and nine tenths below 260, and the lowest three branches carry 41%. With the bulk crystal's tunnelling, the conductivity within such a grain is 0.30 W/(m K) along a, 0.30 along b and 0.29 along c. Tunnelling isn't calculated again for the mean values without four-phonon scattering, with one isotope of each element and in grains, but is held at 0.25 W/(m K).", "By the fitted force constants, the lowest optical mode at Γ is 19 cm⁻¹, moving the atoms mostly along b, with 46% of its kinetic energy on Hg and 41% on Ag; and the lowest mode of the waves that double the cell, at q = (0, 0, 1/2), is 16 cm⁻¹, with 56% of its kinetic energy on Ag, 29% on Hg and 10% on Se. Under 40 cm⁻¹ the fit can be off by tens of cm⁻¹, and can hide a weak instability.", "At 600 K its phonons are strongly damped. Heat then also shifts their frequencies, which is left out, and can change the value by a third or more.", "A separate calculation of its harmonic spectrum, by frozen waves, found no imaginary mode at its own wavevectors."]}, "run_times": {"this_property": ["Drawing of randomly displaced supercells: 1 s on 4 vCPUs (Intel Xeon).", "r²SCAN single point, 182 runs: from 13 s (24 atoms, 32 k-points) to 93 s (40 atoms, 60 k-points) on 16 vCPUs, summing to 86 min.", "r²SCAN DFPT permittivity and Born charges with their ground state (8 atoms, 200 k-points, further k-points of its own for the field's response): 87 s on 16 vCPUs (AMD EPYC).", "phono3py and FourPhonon, phonon Boltzmann transport with three-phonon scattering and randomly sampled four-phonon processes, after a fit of force constants to given forces (8 atoms, 1,458 three-phonon q-points): 5.1 min on 16 vCPUs (Intel Xeon).", "Together these used 25 vCPU-hours."]}}